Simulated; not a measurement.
{"formula": "CaPd2PtB", "space_group": "P4/mmm", "property": "orbital make-up of the electronic states", "method": {"name": "r²SCAN, with Löwdin's projections of the states", "program": "our DFT code", "known_error": "In our tests on 61 crystals, our DFT code and VASP agreed within 0.05 eV on a centre and 1 point on a share nine times in ten, but another choice of orbitals often changes a share by 10 to 60% of itself, and typically moves a centre by 0.1 eV, or by 0.3 for an early metal's d and 0.7 for a metal's p."}, "notes": ["Our DFT code projects the states on free atoms' orbitals, made orthogonal by Löwdin's method, and our own script averages over energy, so counts and shares are approximate.", "A shell's centre is the mean energy of the middle 80% of its filled states, over all its element's atoms, and its marks are the means around their 10% and 90% points. Its count includes its share of the bonds, so a formally empty shell has one too.", "Energies are from the Fermi level, and states are counted down to −12 eV, or −17 for B 2p. A shell may have gaps between its marks, so its centre is a mean and needn't be a level. Weight in a distant band can pull a mark far out, and the centre too.", "Densities of states are of both spins, and are converged to about 5%, except beside narrow peaks and in dips. Those at the Fermi level are averaged over about 0.1 eV, so beside a steep edge they take in its tail.", "The rest of the states lies in shells that aren't named, such as most elements' outer s, or in no orbital, as between the atoms. Most metals' empty p shells aren't projected on, so their neighbours' counts and shares take in part of that weight.", "The empty d shell of Ca is projected on for the shares, and not for the counts.", "The d shell of Ca is wide enough to take in part of the neighbours' states, so its weight at the Fermi level can be too high.", "These states are calculated without spin–orbit coupling, which would split Pt 5d."], "values": {"filled_shells": {"Pd 4d": {"electrons_per_atom": 9.4, "centre_eV": -3.38, "lower_mark_eV": -5.4, "upper_mark_eV": -1.9}, "Pt 5d": {"electrons_per_atom": 9.0, "centre_eV": -3.79, "lower_mark_eV": -6.0, "upper_mark_eV": -2.0}, "B 2p": {"electrons_per_atom": 2.6, "centre_eV": -4.73, "lower_mark_eV": -7.0, "upper_mark_eV": -1.0}}, "states_at_the_fermi_level_per_eV_per_atom": 0.56, "mean_states_per_eV_per_atom_in_ranges_from_the_fermi_level": {"−1.5 to 0 eV": 0.23, "−0.3 to 0 eV": 0.55, "0 to 0.3 eV": 0.44, "0 to 1.5 eV": 0.38}, "shares_at_the_fermi_level_percent": {"Pd 4d": 32, "B 2p": 25, "Pt 5d": 13, "Ca 3d": 5, "the rest": 25}, "states_at_the_fermi_level_per_eV_per_atom_of_its_element": {"Ca 3d": 0.14, "Pd 4d": 0.44, "Pt 5d": 0.35, "B 2p": 0.71}}, "structure": {"cell": {"a": 4.324, "c": 4.181}, "sites": [["Ca", "1a", 0, 0, 0], ["Pd", "2e", 0, 0.5, 0.5], ["Pt", "1c", 0.5, 0.5, 0], ["B", "1d", 0.5, 0.5, 0.5]], "relaxed_in": "r²SCAN", "starting_structure": "a calculated one from the Alexandria database"}, "ground_state": {"method": "r²SCAN", "program": "our DFT code", "energy_above_hull_meV_per_atom": 66, "magnetic_order": "none"}, "notes_on_the_results": {"notes": ["Within 1.5 eV of the Fermi level the density of states, per eV and atom and averaged over about 0.1 eV, is highest (0.78) at the lower end of that range. Within 1.5 eV of the Fermi level it is lowest (0.067) at −0.60 eV."]}, "run_times": {"this_property": ["Our DFT code, r²SCAN single point with density of states, 2 runs (5 atoms, 576 k-points, 3,600-point k-mesh for the density of states): 32 to 37 s each on 4 vCPUs (Intel Xeon).", "Of these, the runs added for the analysis of the shells (methods run: r²SCAN) used 2.1 vCPU-minutes.", "Of these, the runs added for the analysis of the Fermi level (methods run: r²SCAN) used 2.5 vCPU-minutes.", "A calculation may also rest on runs that weren't added for it."]}}